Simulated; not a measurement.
{"material": "amorphous Ga₀.₆Hf₀.₄O₁.₇ on GaN", "family": "amorphous insulators on GaN and silicon carbide", "design": {"channel": "GaN", "host": "Ga", "guest": "Hf", "share": 0.4, "nitrogen": 0}, "what": "one periodic stack of amorphous Ga₀.₆Hf₀.₄O₁.₇ and GaN(0001), with two interfaces", "formula": "Ga146Hf17H18N120O82", "method": "Quenched from the melt with the learned potential PET-MAD, and partly relaxed in r²SCAN with the channel's inner planes held. The barriers use this stack's line-up, HSE06 edges for the channel, and dielectric-dependent PBE0 edges for the vibrating glass. The channel is two mirrored halves, whose backs are capped with hydrogen and face each other across a gap.", "check_against_measurements": {"summary": "Barriers for holes were compared with 18 photoemission values from three groups, mostly of simple oxides on GaN. A change of insulator within one group's values was 0.63 eV off, against 1.03 eV for predicting no change, but among the metal oxides alone it was hardly better than predicting no change. Barriers for electrons failed the same check (1.6 eV off, no better than no change), and oxynitrides, the interface's own dipole and the other properties are unchecked.", "properties": {"barrier for holes": {"bar": "missed, with an error in a change of 0.63 eV, where 0.5 was allowed and predicting no change gives 1.03", "least_change_taken_as_resolved": "0.65 eV"}}, "failed": {"barrier for electrons": "an error in a change of 1.63 eV, against a bar of 0.50 and 1.60 for predicting no change"}}, "known_limit": "Against 12 measured cases on GaN and SiC, ten of this method's conduction edges were within about 0.8 eV, as often high as low. MgO's was about 3 eV too low, and that of an oxide of Al and Ti 1.5 eV too high. So a change in the barrier for electrons between insulators was no better than predicting none.", "caveats": ["By our own rule, a cell is partly crystallised if its cations' strongest Bragg peak is over half a perfect crystal's. Glassy ones have 0.15 to 0.4 of it, and some lie between.", "The hybrid's gaps of these glasses can miss those of real films by about 2 eV either way. Silica's is 9.9 eV against a measured 8.9 (Afanas'ev and Stesmans, 2000), and MgO's barriers on GaN are 2.3 eV for holes and 0.1 for electrons, against a measured 1.2 and 2.8 (Supardan and colleagues, 2019)."], "against_photoemission": "This very pair wasn't compared. In the check's Ga₂O₃ on GaN, the insulator's conduction edge over the channel's valence edge is 0.38 eV below one group's measured value, and the barrier for holes is within 0.1 eV of one group's measured value. This design may miss by another amount.", "quench_ps": 13.8, "partly_crystallised": false, "strongest_bragg_peak_of_the_cations": 0.187, "barriers_ev": {"electrons": 0.999, "holes": 1.176}, "r2scan_gap_at_one_k_point_ev": 1.75, "largest_force_left_ev_angstrom": 0.08, "structure_from_learned_potential": {"lattice_angstrom": [[9.567, 5.524, 0.0], [-9.567, 5.524, 0.0], [0.0, 0.0, 46.368]], "sites_fractional": [["Ga", 0.9977, 0.5004, 0.6037], ["Ga", 0.1667, 0.833, 0.6033], ["Ga", 0.9971, 0.998, 0.6042], ["Ga", 0.1634, 0.3267, 0.6058], ["Ga", 0.3302, 0.6603, 0.6048], ["Ga", 0.3341, 0.1665, 0.6031], ["Ga", 0.4969, 0.4965, 0.6043], ["Ga", 0.668, 0.8322, 0.6049], ["Ga", 0.4973, 0.9982, 0.6054], ["Ga", 0.6665, 0.3354, 0.6035], ["Ga", 0.8314, 0.6654, 0.6043], ["Ga", 0.8295, 0.1643, 0.6051], ["N", 0.1673, 0.6655, 0.5906], ["N", 0.3333, 0.9992, 0.5903], ["N", 0.1642, 0.163, 0.5911], ["N", 0.3286, 0.4943, 0.5912], ["N", 0.4981, 0.8293, 0.5923], ["N", 0.4992, 0.3331, 0.59], ["N", 0.6637, 0.664, 0.5913], ["N", 0.8324, 0.9992, 0.5904], ["N", 0.6631, 0.1662, 0.5912], ["N", 0.8328, 0.501, 0.59], ["N", 0.9987, 0.8321, 0.5911], ["N", 0.999, 0.3319, 0.5924], ["Ga", 0.1671, 0.6666, 0.5488], ["Ga", 0.334, 0.0002, 0.5486], ["Ga", 0.1662, 0.1663, 0.5489], ["Ga", 0.3325, 0.499, 0.5491], ["Ga", 0.4998, 0.8328, 0.5496], ["Ga", 0.5002, 0.3337, 0.5485], ["Ga", 0.6662, 0.6663, 0.5491], ["Ga", 0.8332, 0.9999, 0.5489], ["Ga", 0.6661, 0.1665, 0.5492], ["Ga", 0.8332, 0.5002, 0.5485], ["Ga", 0.9998, 0.8332, 0.5489], ["Ga", 1.0, 0.3329, 0.5495], ["N", 0.0, 0.5, 0.5353], ["N", 0.1667, 0.8333, 0.5353], ["N", 0.0, 0.0, 0.5353], ["N", 0.1667, 0.3333, 0.5353], ["N", 0.3333, 0.6667, 0.5353], ["N", 0.3333, 0.1667, 0.5353], ["N", 0.5, 0.5, 0.5353], ["N", 0.6667, 0.8333, 0.5353], ["N", 0.5, 0.0, 0.5353], ["N", 0.6667, 0.3333, 0.5353], ["N", 0.8333, 0.6667, 0.5353], ["N", 0.8333, 0.1667, 0.5353], ["Ga", 0.0, 0.5, 0.4931], ["Ga", 0.1667, 0.8333, 0.4931], ["Ga", 0.0, 0.0, 0.4931], ["Ga", 0.1667, 0.3333, 0.4931], ["Ga", 0.3333, 0.6667, 0.4931], ["Ga", 0.3333, 0.1667, 0.4931], ["Ga", 0.5, 0.5, 0.4931], ["Ga", 0.6667, 0.8333, 0.4931], ["Ga", 0.5, 0.0, 0.4931], ["Ga", 0.6667, 0.3333, 0.4931], ["Ga", 0.8333, 0.6667, 0.4931], ["Ga", 0.8333, 0.1667, 0.4931], ["N", 0.1667, 0.6667, 0.4793], ["N", 0.3333, 1.0, 0.4793], ["N", 0.1667, 0.1667, 0.4793], ["N", 0.3333, 0.5, 0.4793], ["N", 0.5, 0.8333, 0.4793], ["N", 0.5, 0.3333, 0.4793], ["N", 0.6667, 0.6667, 0.4793], ["N", 0.8333, 1.0, 0.4793], ["N", 0.6667, 0.1667, 0.4793], ["N", 0.8333, 0.5, 0.4793], ["N", 0.0, 0.8333, 0.4793], ["N", 1.0, 0.3333, 0.4793], ["Ga", 0.1667, 0.6667, 0.4371], ["Ga", 0.3333, 1.0, 0.4371], ["Ga", 0.1667, 0.1667, 0.4371], ["Ga", 0.3333, 0.5, 0.4371], ["Ga", 0.5, 0.8333, 0.4371], ["Ga", 0.5, 0.3333, 0.4371], ["Ga", 0.6667, 0.6667, 0.4371], ["Ga", 0.8333, 1.0, 0.4371], ["Ga", 0.6667, 0.1667, 0.4371], ["Ga", 0.8333, 0.5, 0.4371], ["Ga", 0.0, 0.8333, 0.4371], ["Ga", 1.0, 0.3333, 0.4371], ["N", 0.0, 0.5, 0.4233], ["N", 0.1667, 0.8333, 0.4233], ["N", 0.0, 0.0, 0.4233], ["N", 0.1667, 0.3333, 0.4233], ["N", 0.3333, 0.6667, 0.4233], ["N", 0.3333, 0.1667, 0.4233], ["N", 0.5, 0.5, 0.4233], ["N", 0.6667, 0.8333, 0.4233], ["N", 0.5, 0.0, 0.4233], ["N", 0.6667, 0.3333, 0.4233], ["N", 0.8333, 0.6667, 0.4233], ["N", 0.8333, 0.1667, 0.4233], ["Ga", 0.0, 0.5, 0.3811], ["Ga", 0.1667, 0.8333, 0.3811], ["Ga", 0.0, 0.0, 0.3811], ["Ga", 0.1667, 0.3333, 0.3811], ["Ga", 0.3333, 0.6667, 0.3811], ["Ga", 0.3333, 0.1667, 0.3811], ["Ga", 0.5, 0.5, 0.3811], ["Ga", 0.6667, 0.8333, 0.3811], ["Ga", 0.5, 0.0, 0.3811], ["Ga", 0.6667, 0.3333, 0.3811], ["Ga", 0.8333, 0.6667, 0.3811], ["Ga", 0.8333, 0.1667, 0.3811], ["N", 0.1667, 0.6667, 0.3673], ["N", 0.3333, 1.0, 0.3673], ["N", 0.1667, 0.1667, 0.3673], ["N", 0.3333, 0.5, 0.3673], ["N", 0.5, 0.8333, 0.3673], ["N", 0.5, 0.3333, 0.3673], ["N", 0.6667, 0.6667, 0.3673], ["N", 0.8333, 1.0, 0.3673], ["N", 0.6667, 0.1667, 0.3673], ["N", 0.8333, 0.5, 0.3673], ["N", 0.0, 0.8333, 0.3673], ["N", 1.0, 0.3333, 0.3673], ["H", 0.3333, 1.0, 0.3453], ["H", 0.1667, 0.1667, 0.3453], ["H", 0.3333, 0.5, 0.3453], ["H", 0.5, 0.8333, 0.3453], ["H", 0.6667, 0.6667, 0.3453], ["H", 0.6667, 0.1667, 0.3453], ["H", 0.8333, 0.5, 0.3453], ["H", 0.0, 0.8333, 0.3453], ["H", 1.0, 0.3333, 0.3453], ["Ga", 0.0076, 0.5071, 0.0005], ["Ga", 0.1702, 0.839, 0.0021], ["Ga", 0.0011, 0.0051, 0.9996], ["Ga", 0.17, 0.339, 0.9971], ["Ga", 0.3405, 0.6744, 0.9998], ["Ga", 0.3354, 0.1711, 0.0013], ["Ga", 0.5015, 0.5045, 0.9992], ["Ga", 0.6661, 0.838, 0.9998], ["Ga", 0.5047, 0.0074, 1.0], ["Ga", 0.6715, 0.3371, 0.0003], ["Ga", 0.8338, 0.6721, 0.9999], ["Ga", 0.8346, 0.169, 0.9984], ["N", 0.1724, 0.6725, 0.0143], ["N", 0.3366, 0.0059, 0.0146], ["N", 0.1679, 0.1721, 0.0133], ["N", 0.3362, 0.5052, 0.013], ["N", 0.5032, 0.8396, 0.0145], ["N", 0.5035, 0.338, 0.0135], ["N", 0.667, 0.6708, 0.0135], ["N", 0.8343, 0.0015, 0.0137], ["N", 0.6728, 0.1738, 0.0142], ["N", 0.8381, 0.506, 0.0134], ["N", 0.0008, 0.8375, 0.0137], ["N", 0.0034, 0.3378, 0.0126], ["Ga", 0.1679, 0.6672, 0.0562], ["Ga", 0.3345, 0.0011, 0.0563], ["Ga", 0.1665, 0.1678, 0.0555], ["Ga", 0.3335, 0.5005, 0.0552], ["Ga", 0.5006, 0.8342, 0.056], ["Ga", 0.5008, 0.3342, 0.0558], ["Ga", 0.6664, 0.6672, 0.0557], ["Ga", 0.8333, 0.0, 0.0556], ["Ga", 0.6681, 0.1676, 0.0558], ["Ga", 0.8341, 0.5008, 0.0557], ["Ga", 0.9997, 0.8339, 0.0559], ["Ga", 0.0006, 0.3334, 0.055], ["N", 0.0, 0.5, 0.0698], ["N", 0.1667, 0.8333, 0.0698], ["N", 0.0, 0.0, 0.0698], ["N", 0.1667, 0.3333, 0.0698], ["N", 0.3333, 0.6667, 0.0698], ["N", 0.3333, 0.1667, 0.0698], ["N", 0.5, 0.5, 0.0698], ["N", 0.6667, 0.8333, 0.0698], ["N", 0.5, 0.0, 0.0698], ["N", 0.6667, 0.3333, 0.0698], ["N", 0.8333, 0.6667, 0.0698], ["N", 0.8333, 0.1667, 0.0698], ["Ga", 0.0, 0.5, 0.112], ["Ga", 0.1667, 0.8333, 0.112], ["Ga", 0.0, 0.0, 0.112], ["Ga", 0.1667, 0.3333, 0.112], ["Ga", 0.3333, 0.6667, 0.112], ["Ga", 0.3333, 0.1667, 0.112], ["Ga", 0.5, 0.5, 0.112], ["Ga", 0.6667, 0.8333, 0.112], ["Ga", 0.5, 0.0, 0.112], ["Ga", 0.6667, 0.3333, 0.112], ["Ga", 0.8333, 0.6667, 0.112], ["Ga", 0.8333, 0.1667, 0.112], ["N", 0.1667, 0.6667, 0.1258], ["N", 0.3333, 1.0, 0.1258], ["N", 0.1667, 0.1667, 0.1258], ["N", 0.3333, 0.5, 0.1258], ["N", 0.5, 0.8333, 0.1258], ["N", 0.5, 0.3333, 0.1258], ["N", 0.6667, 0.6667, 0.1258], ["N", 0.8333, 1.0, 0.1258], ["N", 0.6667, 0.1667, 0.1258], ["N", 0.8333, 0.5, 0.1258], ["N", 0.0, 0.8333, 0.1258], ["N", 1.0, 0.3333, 0.1258], ["Ga", 0.1667, 0.6667, 0.168], ["Ga", 0.3333, 1.0, 0.168], ["Ga", 0.1667, 0.1667, 0.168], ["Ga", 0.3333, 0.5, 0.168], ["Ga", 0.5, 0.8333, 0.168], ["Ga", 0.5, 0.3333, 0.168], ["Ga", 0.6667, 0.6667, 0.168], ["Ga", 0.8333, 1.0, 0.168], ["Ga", 0.6667, 0.1667, 0.168], ["Ga", 0.8333, 0.5, 0.168], ["Ga", 0.0, 0.8333, 0.168], ["Ga", 1.0, 0.3333, 0.168], ["N", 0.0, 0.5, 0.1818], ["N", 0.1667, 0.8333, 0.1818], ["N", 0.0, 0.0, 0.1818], ["N", 0.1667, 0.3333, 0.1818], ["N", 0.3333, 0.6667, 0.1818], ["N", 0.3333, 0.1667, 0.1818], ["N", 0.5, 0.5, 0.1818], ["N", 0.6667, 0.8333, 0.1818], ["N", 0.5, 0.0, 0.1818], ["N", 0.6667, 0.3333, 0.1818], ["N", 0.8333, 0.6667, 0.1818], ["N", 0.8333, 0.1667, 0.1818], ["Ga", 0.0, 0.5, 0.224], ["Ga", 0.1667, 0.8333, 0.224], ["Ga", 0.0, 0.0, 0.224], ["Ga", 0.1667, 0.3333, 0.224], ["Ga", 0.3333, 0.6667, 0.224], ["Ga", 0.3333, 0.1667, 0.224], ["Ga", 0.5, 0.5, 0.224], ["Ga", 0.6667, 0.8333, 0.224], ["Ga", 0.5, 0.0, 0.224], ["Ga", 0.6667, 0.3333, 0.224], ["Ga", 0.8333, 0.6667, 0.224], ["Ga", 0.8333, 0.1667, 0.224], ["N", 0.1667, 0.6667, 0.2379], ["N", 0.3333, 1.0, 0.2379], ["N", 0.1667, 0.1667, 0.2379], ["N", 0.3333, 0.5, 0.2379], ["N", 0.5, 0.8333, 0.2379], ["N", 0.5, 0.3333, 0.2379], ["N", 0.6667, 0.6667, 0.2379], ["N", 0.8333, 1.0, 0.2379], ["N", 0.6667, 0.1667, 0.2379], ["N", 0.8333, 0.5, 0.2379], ["N", 0.0, 0.8333, 0.2379], ["N", 1.0, 0.3333, 0.2379], ["H", 0.3333, 1.0, 0.2598], ["H", 0.1667, 0.1667, 0.2598], ["H", 0.3333, 0.5, 0.2598], ["H", 0.5, 0.8333, 0.2598], ["H", 0.6667, 0.6667, 0.2598], ["H", 0.6667, 0.1667, 0.2598], ["H", 0.8333, 0.5, 0.2598], ["H", 0.0, 0.8333, 0.2598], ["H", 1.0, 0.3333, 0.2598], ["O", 0.2976, 0.8322, 0.6938], ["O", 0.994, 0.6569, 0.6915], ["O", 0.2162, 0.0205, 0.9084], ["O", 0.0179, 0.0129, 0.9591], ["O", 0.172, 0.0367, 0.689], ["Hf", 0.378, 0.3599, 0.8612], ["O", 0.8713, 0.4179, 0.9036], ["Ga", 0.1665, 0.0654, 0.8223], ["O", 0.4909, 0.164, 0.6853], ["O", 0.6716, 0.3816, 0.6422], ["O", 0.456, 0.8085, 0.86], ["O", 0.6763, 0.9893, 0.9098], ["Ga", 0.7171, 0.4526, 0.7626], ["Hf", 0.8718, 0.0374, 0.9307], ["O", 0.9534, 0.0349, 0.7504], ["O", 0.0303, 0.1778, 0.9084], ["O", 0.2757, 0.6343, 0.7409], ["Ga", 0.1034, 0.1435, 0.6696], ["O", 0.4664, 0.6968, 0.7922], ["O", 0.5859, 0.7954, 0.7423], ["O", 0.7389, 0.389, 0.798], ["O", 0.3203, 0.4967, 0.8605], ["Hf", 0.4324, 0.3547, 0.7327], ["O", 0.525, 0.0282, 0.9618], ["O", 0.1711, 0.7397, 0.8513], ["O", 0.9006, 0.182, 0.8102], ["O", 0.019, 0.6887, 0.9135], ["O", 0.6796, 0.3599, 0.9599], ["O", 0.6733, 0.4993, 0.9135], ["O", 0.7106, 0.6348, 0.8098], ["Ga", 0.5307, 0.5721, 0.794], ["Ga", 0.7235, 0.4953, 0.8283], ["Ga", 0.2297, 0.3552, 0.7935], ["O", 0.5455, 0.4106, 0.6972], ["Ga", 0.2769, 0.6345, 0.7819], ["O", 0.5249, 0.7979, 0.6902], ["O", 0.6913, 0.8445, 0.6446], ["Ga", 0.6764, 0.8009, 0.7106], ["Hf", 0.7386, 0.2, 0.8106], ["O", 0.4386, 0.935, 0.7477], ["Hf", 0.8523, 0.522, 0.9388], ["O", 0.2248, 0.183, 0.8516], ["Ga", 0.9587, 0.4802, 0.7161], ["O", 0.1916, 0.5924, 0.9008], ["Ga", 0.6414, 0.2491, 0.7086], ["O", 0.2834, 0.3861, 0.7534], ["Ga", 0.8342, 0.5219, 0.6625], ["O", 0.1759, 0.8545, 0.9619], ["O", 0.7507, 0.9003, 0.7953], ["Hf", 0.3208, 0.001, 0.6705], ["Ga", 0.8398, 0.8357, 0.663], ["O", 0.4012, 0.4109, 0.812], ["Hf", 0.6585, 0.9975, 0.6676], ["O", 0.1388, 0.1667, 0.7928], ["Ga", 0.1181, 0.0663, 0.7292], ["Hf", 0.8715, 0.1377, 0.7277], ["O", 0.293, 0.612, 0.6449], ["Ga", 0.3771, 0.0275, 0.8988], ["O", 0.9801, 0.9323, 0.8159], ["O", 0.517, 0.5022, 0.959], ["O", 0.7426, 0.1015, 0.7623], ["O", 0.9905, 0.9933, 0.6451], ["Ga", 0.3222, 0.474, 0.663], ["O", 0.8865, 0.5652, 0.7436], ["O", 0.8051, 0.7436, 0.7013], ["O", 0.1898, 0.8382, 0.6429], ["Hf", 0.2018, 0.713, 0.9374], ["Ga", 0.4107, 0.7926, 0.721], ["O", 0.6488, 0.8288, 0.9592], ["Ga", 0.1703, 0.0045, 0.9451], ["O", 0.8323, 0.6775, 0.6448], ["O", 0.1992, 0.3739, 0.9587], ["O", 0.4689, 0.4709, 0.6439], ["O", 0.8093, 0.9731, 0.6937], ["O", 0.1574, 0.4682, 0.7962], ["Ga", 0.1896, 0.2971, 0.9252], ["O", 0.328, 0.4396, 0.7011], ["O", 0.2843, 0.0144, 0.8051], ["Hf", 0.4989, 0.3309, 0.9378], ["O", 0.5796, 0.5077, 0.76], ["Ga", 0.5034, 0.3298, 0.6616], ["O", 0.8014, 0.398, 0.693], ["O", 0.0239, 0.5478, 0.9606], ["O", 0.8174, 0.6657, 0.9596], ["O", 0.488, 0.9826, 0.6453], ["Hf", 0.1634, 0.6664, 0.6677], ["Ga", 0.9458, 0.7315, 0.7225], ["Hf", 0.279, 0.9491, 0.7652], ["O", 0.7186, 0.8023, 0.859], ["O", 0.7234, 0.2333, 0.851], ["O", 0.3744, 0.8707, 0.9154], ["O", 0.7999, 0.1414, 0.6433], ["Ga", 0.3596, 0.6438, 0.8827], ["O", 0.3334, 0.174, 0.9604], ["Ga", 0.7957, 0.819, 0.8256], ["O", 0.0928, 0.8783, 0.7414], ["Hf", 0.0334, 0.602, 0.878], ["O", 0.3035, 0.1411, 0.7426], ["O", 0.5303, 0.2116, 0.9068], ["Hf", 0.6937, 0.339, 0.8811], ["Hf", 0.3539, 0.8863, 0.8349], ["O", 0.5545, 0.0129, 0.809], ["O", 0.0685, 0.1866, 0.7061], ["O", 0.3517, 0.7119, 0.9605], ["Ga", 0.9405, 0.0574, 0.7917], ["O", 0.5185, 0.6957, 0.906], ["O", 0.9898, 0.5339, 0.6425], ["Hf", 0.6659, 0.6806, 0.9325], ["O", 0.2683, 0.791, 0.791], ["O", 0.3504, 0.1701, 0.6427], ["Ga", 0.6265, 0.8582, 0.8812], ["O", 0.1227, 0.5115, 0.6952], ["Hf", 0.5931, 0.9095, 0.7767], ["Ga", 0.1958, 0.4456, 0.7262], ["O", 0.8545, 0.5286, 0.855], ["O", 0.9885, 0.3478, 0.7354], ["O", 0.5949, 0.2915, 0.7432], ["O", 0.7036, 0.122, 0.704], ["O", 0.3959, 0.0381, 0.86], ["O", 0.8169, 0.8435, 0.9151], ["O", 0.1714, 0.3057, 0.6466], ["Ga", 0.5315, 0.898, 0.9402], ["O", 0.5773, 0.3942, 0.8538], ["O", 0.8477, 0.1477, 0.9603], ["O", 0.3588, 0.3433, 0.9073]]}, "structure_after_r2scan": {"lattice_angstrom": [[9.567, 5.524, 0.0], [-9.567, 5.524, 0.0], [0.0, 0.0, 46.368]], "sites_fractional": [["Ga", 0.9966, 0.4989, 0.604], ["Ga", 0.1657, 0.8312, 0.6036], ["Ga", 0.9962, 0.9967, 0.6047], ["Ga", 0.1629, 0.3255, 0.6062], ["Ga", 0.3298, 0.6589, 0.6053], ["Ga", 0.3329, 0.1649, 0.6036], ["Ga", 0.4964, 0.4952, 0.6048], ["Ga", 0.6674, 0.8309, 0.6052], ["Ga", 0.4964, 0.9967, 0.6055], ["Ga", 0.6656, 0.334, 0.6039], ["Ga", 0.8308, 0.6643, 0.605], ["Ga", 0.8286, 0.1625, 0.6056], ["N", 0.1668, 0.664, 0.591], ["N", 0.3322, 0.9979, 0.5906], ["N", 0.1635, 0.1619, 0.5914], ["N", 0.3285, 0.4932, 0.5914], ["N", 0.4975, 0.828, 0.5924], ["N", 0.4981, 0.3316, 0.5903], ["N", 0.6633, 0.6626, 0.5916], ["N", 0.8319, 0.9979, 0.5906], ["N", 0.6626, 0.1651, 0.5914], ["N", 0.8317, 0.5, 0.5903], ["N", 0.9978, 0.8309, 0.5914], ["N", 0.9984, 0.3308, 0.5926], ["Ga", 0.1671, 0.6664, 0.549], ["Ga", 0.3338, 1.0, 0.5488], ["Ga", 0.1661, 0.1662, 0.5491], ["Ga", 0.3325, 0.499, 0.5493], ["Ga", 0.4997, 0.8326, 0.5497], ["Ga", 0.5, 0.3334, 0.5487], ["Ga", 0.6662, 0.6662, 0.5493], ["Ga", 0.8332, 0.9999, 0.549], ["Ga", 0.666, 0.1664, 0.5493], ["Ga", 0.8331, 0.5003, 0.5487], ["Ga", 0.9996, 0.8331, 0.5491], ["Ga", 0.9999, 0.3327, 0.5497], ["N", 0.0, 0.5, 0.5353], ["N", 0.1667, 0.8333, 0.5353], ["N", 0.0, 0.0, 0.5353], ["N", 0.1667, 0.3333, 0.5353], ["N", 0.3333, 0.6667, 0.5353], ["N", 0.3333, 0.1667, 0.5353], ["N", 0.5, 0.5, 0.5353], ["N", 0.6667, 0.8333, 0.5353], ["N", 0.5, 0.0, 0.5353], ["N", 0.6667, 0.3333, 0.5353], ["N", 0.8333, 0.6667, 0.5353], ["N", 0.8333, 0.1667, 0.5353], ["Ga", 0.0, 0.5, 0.4931], ["Ga", 0.1667, 0.8333, 0.4931], ["Ga", 0.0, 0.0, 0.4931], ["Ga", 0.1667, 0.3333, 0.4931], ["Ga", 0.3333, 0.6667, 0.4931], ["Ga", 0.3333, 0.1667, 0.4931], ["Ga", 0.5, 0.5, 0.4931], ["Ga", 0.6667, 0.8333, 0.4931], ["Ga", 0.5, 0.0, 0.4931], ["Ga", 0.6667, 0.3333, 0.4931], ["Ga", 0.8333, 0.6667, 0.4931], ["Ga", 0.8333, 0.1667, 0.4931], ["N", 0.1667, 0.6667, 0.4793], ["N", 0.3333, 1.0, 0.4793], ["N", 0.1667, 0.1667, 0.4793], ["N", 0.3333, 0.5, 0.4793], ["N", 0.5, 0.8333, 0.4793], ["N", 0.5, 0.3333, 0.4793], ["N", 0.6667, 0.6667, 0.4793], ["N", 0.8333, 1.0, 0.4793], ["N", 0.6667, 0.1667, 0.4793], ["N", 0.8333, 0.5, 0.4793], ["N", 0.0, 0.8333, 0.4793], ["N", 1.0, 0.3333, 0.4793], ["Ga", 0.1667, 0.6667, 0.4371], ["Ga", 0.3333, 1.0, 0.4371], ["Ga", 0.1667, 0.1667, 0.4371], ["Ga", 0.3333, 0.5, 0.4371], ["Ga", 0.5, 0.8333, 0.4371], ["Ga", 0.5, 0.3333, 0.4371], ["Ga", 0.6667, 0.6667, 0.4371], ["Ga", 0.8333, 1.0, 0.4371], ["Ga", 0.6667, 0.1667, 0.4371], ["Ga", 0.8333, 0.5, 0.4371], ["Ga", 0.0, 0.8333, 0.4371], ["Ga", 1.0, 0.3333, 0.4371], ["N", 0.0, 0.5, 0.4233], ["N", 0.1667, 0.8333, 0.4233], ["N", 0.0, 0.0, 0.4233], ["N", 0.1667, 0.3333, 0.4233], ["N", 0.3333, 0.6667, 0.4233], ["N", 0.3333, 0.1667, 0.4233], ["N", 0.5, 0.5, 0.4233], ["N", 0.6667, 0.8333, 0.4233], ["N", 0.5, 0.0, 0.4233], ["N", 0.6667, 0.3333, 0.4233], ["N", 0.8333, 0.6667, 0.4233], ["N", 0.8333, 0.1667, 0.4233], ["Ga", 0.0, 0.5, 0.3811], ["Ga", 0.1667, 0.8333, 0.3811], ["Ga", 0.0, 0.0, 0.3811], ["Ga", 0.1667, 0.3333, 0.3811], ["Ga", 0.3333, 0.6667, 0.3811], ["Ga", 0.3333, 0.1667, 0.3811], ["Ga", 0.5, 0.5, 0.3811], ["Ga", 0.6667, 0.8333, 0.3811], ["Ga", 0.5, 0.0, 0.3811], ["Ga", 0.6667, 0.3333, 0.3811], ["Ga", 0.8333, 0.6667, 0.3811], ["Ga", 0.8333, 0.1667, 0.3811], ["N", 0.1667, 0.6667, 0.3673], ["N", 0.3333, 1.0, 0.3673], ["N", 0.1667, 0.1667, 0.3673], ["N", 0.3333, 0.5, 0.3673], ["N", 0.5, 0.8333, 0.3673], ["N", 0.5, 0.3333, 0.3673], ["N", 0.6667, 0.6667, 0.3673], ["N", 0.8333, 1.0, 0.3673], ["N", 0.6667, 0.1667, 0.3673], ["N", 0.8333, 0.5, 0.3673], ["N", 0.0, 0.8333, 0.3673], ["N", 1.0, 0.3333, 0.3673], ["H", 0.3333, 1.0, 0.3453], ["H", 0.1667, 0.1667, 0.3453], ["H", 0.3333, 0.5, 0.3453], ["H", 0.5, 0.8333, 0.3453], ["H", 0.6667, 0.6667, 0.3453], ["H", 0.6667, 0.1667, 0.3453], ["H", 0.8333, 0.5, 0.3453], ["H", 0.0, 0.8333, 0.3453], ["H", 1.0, 0.3333, 0.3453], ["Ga", 0.0066, 0.5055, 0.0008], ["Ga", 0.1697, 0.8371, 0.0023], ["Ga", 0.0007, 0.0035, 0.9996], ["Ga", 0.1701, 0.3375, 0.9975], ["Ga", 0.3389, 0.6722, 0.0004], ["Ga", 0.3348, 0.1694, 0.0015], ["Ga", 0.5012, 0.5026, 0.9994], ["Ga", 0.6644, 0.8352, 0.9998], ["Ga", 0.5039, 0.0055, 0.0008], ["Ga", 0.6713, 0.3355, 0.0006], ["Ga", 0.8333, 0.6704, 0.0001], ["Ga", 0.8344, 0.1658, 0.9984], ["N", 0.1712, 0.6709, 0.0147], ["N", 0.3358, 0.0044, 0.0148], ["N", 0.1674, 0.1705, 0.0135], ["N", 0.3361, 0.5034, 0.0133], ["N", 0.5027, 0.8378, 0.0148], ["N", 0.5032, 0.3364, 0.0136], ["N", 0.6666, 0.6692, 0.0136], ["N", 0.8336, 0.9985, 0.0137], ["N", 0.6733, 0.1722, 0.0143], ["N", 0.8376, 0.5047, 0.0136], ["N", 0.0006, 0.8362, 0.0137], ["N", 0.0026, 0.3356, 0.0125], ["Ga", 0.1675, 0.667, 0.0563], ["Ga", 0.3342, 0.0007, 0.0564], ["Ga", 0.1663, 0.1675, 0.0556], ["Ga", 0.3334, 0.5002, 0.0554], ["Ga", 0.5005, 0.8338, 0.0561], ["Ga", 0.5007, 0.334, 0.0558], ["Ga", 0.6664, 0.6671, 0.0557], ["Ga", 0.8331, 0.9996, 0.0556], ["Ga", 0.6681, 0.1675, 0.0559], ["Ga", 0.834, 0.5007, 0.0558], ["Ga", 0.9995, 0.8338, 0.0559], ["Ga", 0.0003, 0.3331, 0.055], ["N", 0.0, 0.5, 0.0698], ["N", 0.1667, 0.8333, 0.0698], ["N", 0.0, 0.0, 0.0698], ["N", 0.1667, 0.3333, 0.0698], ["N", 0.3333, 0.6667, 0.0698], ["N", 0.3333, 0.1667, 0.0698], ["N", 0.5, 0.5, 0.0698], ["N", 0.6667, 0.8333, 0.0698], ["N", 0.5, 0.0, 0.0698], ["N", 0.6667, 0.3333, 0.0698], ["N", 0.8333, 0.6667, 0.0698], ["N", 0.8333, 0.1667, 0.0698], ["Ga", 0.0, 0.5, 0.112], ["Ga", 0.1667, 0.8333, 0.112], ["Ga", 0.0, 0.0, 0.112], ["Ga", 0.1667, 0.3333, 0.112], ["Ga", 0.3333, 0.6667, 0.112], ["Ga", 0.3333, 0.1667, 0.112], ["Ga", 0.5, 0.5, 0.112], ["Ga", 0.6667, 0.8333, 0.112], ["Ga", 0.5, 0.0, 0.112], ["Ga", 0.6667, 0.3333, 0.112], ["Ga", 0.8333, 0.6667, 0.112], ["Ga", 0.8333, 0.1667, 0.112], ["N", 0.1667, 0.6667, 0.1258], ["N", 0.3333, 1.0, 0.1258], ["N", 0.1667, 0.1667, 0.1258], ["N", 0.3333, 0.5, 0.1258], ["N", 0.5, 0.8333, 0.1258], ["N", 0.5, 0.3333, 0.1258], ["N", 0.6667, 0.6667, 0.1258], ["N", 0.8333, 1.0, 0.1258], ["N", 0.6667, 0.1667, 0.1258], ["N", 0.8333, 0.5, 0.1258], ["N", 0.0, 0.8333, 0.1258], ["N", 1.0, 0.3333, 0.1258], ["Ga", 0.1667, 0.6667, 0.168], ["Ga", 0.3333, 1.0, 0.168], ["Ga", 0.1667, 0.1667, 0.168], ["Ga", 0.3333, 0.5, 0.168], ["Ga", 0.5, 0.8333, 0.168], ["Ga", 0.5, 0.3333, 0.168], ["Ga", 0.6667, 0.6667, 0.168], ["Ga", 0.8333, 1.0, 0.168], ["Ga", 0.6667, 0.1667, 0.168], ["Ga", 0.8333, 0.5, 0.168], ["Ga", 0.0, 0.8333, 0.168], ["Ga", 1.0, 0.3333, 0.168], ["N", 0.0, 0.5, 0.1818], ["N", 0.1667, 0.8333, 0.1818], ["N", 0.0, 0.0, 0.1818], ["N", 0.1667, 0.3333, 0.1818], ["N", 0.3333, 0.6667, 0.1818], ["N", 0.3333, 0.1667, 0.1818], ["N", 0.5, 0.5, 0.1818], ["N", 0.6667, 0.8333, 0.1818], ["N", 0.5, 0.0, 0.1818], ["N", 0.6667, 0.3333, 0.1818], ["N", 0.8333, 0.6667, 0.1818], ["N", 0.8333, 0.1667, 0.1818], ["Ga", 0.0, 0.5, 0.224], ["Ga", 0.1667, 0.8333, 0.224], ["Ga", 0.0, 0.0, 0.224], ["Ga", 0.1667, 0.3333, 0.224], ["Ga", 0.3333, 0.6667, 0.224], ["Ga", 0.3333, 0.1667, 0.224], ["Ga", 0.5, 0.5, 0.224], ["Ga", 0.6667, 0.8333, 0.224], ["Ga", 0.5, 0.0, 0.224], ["Ga", 0.6667, 0.3333, 0.224], ["Ga", 0.8333, 0.6667, 0.224], ["Ga", 0.8333, 0.1667, 0.224], ["N", 0.1667, 0.6667, 0.2379], ["N", 0.3333, 1.0, 0.2379], ["N", 0.1667, 0.1667, 0.2379], ["N", 0.3333, 0.5, 0.2379], ["N", 0.5, 0.8333, 0.2379], ["N", 0.5, 0.3333, 0.2379], ["N", 0.6667, 0.6667, 0.2379], ["N", 0.8333, 1.0, 0.2379], ["N", 0.6667, 0.1667, 0.2379], ["N", 0.8333, 0.5, 0.2379], ["N", 0.0, 0.8333, 0.2379], ["N", 1.0, 0.3333, 0.2379], ["H", 0.3333, 1.0, 0.2598], ["H", 0.1667, 0.1667, 0.2598], ["H", 0.3333, 0.5, 0.2598], ["H", 0.5, 0.8333, 0.2598], ["H", 0.6667, 0.6667, 0.2598], ["H", 0.6667, 0.1667, 0.2598], ["H", 0.8333, 0.5, 0.2598], ["H", 0.0, 0.8333, 0.2598], ["H", 1.0, 0.3333, 0.2598], ["O", 0.2923, 0.827, 0.6944], ["O", 0.9917, 0.6519, 0.6923], ["O", 0.2156, 0.0135, 0.9087], ["O", 0.0175, 0.01, 0.9592], ["O", 0.1687, 0.0311, 0.6895], ["Hf", 0.3704, 0.3497, 0.8608], ["O", 0.8688, 0.4119, 0.9041], ["Ga", 0.1617, 0.0573, 0.8222], ["O", 0.4863, 0.1537, 0.6865], ["O", 0.6692, 0.3767, 0.6429], ["O", 0.4505, 0.7986, 0.8595], ["O", 0.6738, 0.9844, 0.9107], ["Ga", 0.7143, 0.4442, 0.7633], ["Hf", 0.8738, 0.0343, 0.9298], ["O", 0.9549, 0.0319, 0.7498], ["O", 0.0316, 0.1788, 0.9083], ["O", 0.268, 0.6257, 0.7411], ["Ga", 0.1048, 0.1411, 0.6695], ["O", 0.4591, 0.6913, 0.7933], ["O", 0.5719, 0.7752, 0.7423], ["O", 0.7336, 0.3824, 0.7992], ["O", 0.3052, 0.4811, 0.8615], ["Hf", 0.4301, 0.3501, 0.7336], ["O", 0.52, 0.0254, 0.9627], ["O", 0.1686, 0.735, 0.8521], ["O", 0.8901, 0.1661, 0.8099], ["O", 0.0166, 0.6831, 0.9133], ["O", 0.6796, 0.3568, 0.9603], ["O", 0.6717, 0.4942, 0.9138], ["O", 0.6946, 0.6302, 0.8153], ["Ga", 0.5248, 0.5675, 0.7951], ["Ga", 0.717, 0.4874, 0.8293], ["Ga", 0.2241, 0.3494, 0.7938], ["O", 0.5432, 0.4011, 0.6979], ["Ga", 0.2699, 0.6275, 0.782], ["O", 0.5215, 0.7968, 0.6903], ["O", 0.6892, 0.8414, 0.6449], ["Ga", 0.6693, 0.7933, 0.7108], ["Hf", 0.7328, 0.1903, 0.8117], ["O", 0.4342, 0.9254, 0.7483], ["Hf", 0.8511, 0.5198, 0.9388], ["O", 0.2204, 0.1698, 0.8524], ["Ga", 0.9579, 0.4766, 0.7163], ["O", 0.1907, 0.5881, 0.9013], ["Ga", 0.639, 0.2455, 0.7087], ["O", 0.2807, 0.3809, 0.7539], ["Ga", 0.8316, 0.5181, 0.6629], ["O", 0.1742, 0.851, 0.9622], ["O", 0.7487, 0.8849, 0.793], ["Hf", 0.3178, 0.9956, 0.6709], ["Ga", 0.8377, 0.8339, 0.6637], ["O", 0.3944, 0.4051, 0.813], ["Hf", 0.6553, 0.9946, 0.6675], ["O", 0.1338, 0.1615, 0.7937], ["Ga", 0.1171, 0.061, 0.729], ["Hf", 0.8713, 0.1337, 0.7268], ["O", 0.2925, 0.6102, 0.6454], ["Ga", 0.3763, 0.0218, 0.8987], ["O", 0.9783, 0.9206, 0.815], ["O", 0.5165, 0.497, 0.9594], ["O", 0.7411, 0.0881, 0.7606], ["O", 0.989, 0.9906, 0.6454], ["Ga", 0.3215, 0.4717, 0.6634], ["O", 0.8829, 0.5595, 0.7444], ["O", 0.7997, 0.7369, 0.702], ["O", 0.1873, 0.8341, 0.6431], ["Hf", 0.2013, 0.7105, 0.9375], ["Ga", 0.4049, 0.7842, 0.7213], ["O", 0.6381, 0.8176, 0.9594], ["Ga", 0.1706, 0.0022, 0.9454], ["O", 0.8311, 0.6753, 0.6455], ["O", 0.1982, 0.3672, 0.9592], ["O", 0.4683, 0.4685, 0.6445], ["O", 0.8056, 0.9651, 0.6939], ["O", 0.1521, 0.4623, 0.7971], ["Ga", 0.1911, 0.2977, 0.9249], ["O", 0.3293, 0.4374, 0.7015], ["O", 0.284, 0.0106, 0.8049], ["Hf", 0.4981, 0.3264, 0.938], ["O", 0.5767, 0.4995, 0.7621], ["Ga", 0.5009, 0.326, 0.662], ["O", 0.7996, 0.3947, 0.6935], ["O", 0.0209, 0.5461, 0.9611], ["O", 0.8141, 0.661, 0.96], ["O", 0.4862, 0.9805, 0.6453], ["Hf", 0.1604, 0.6618, 0.6679], ["Ga", 0.9403, 0.7249, 0.723], ["Hf", 0.2745, 0.9413, 0.7654], ["O", 0.7585, 0.8848, 0.8576], ["O", 0.7194, 0.2248, 0.8518], ["O", 0.3762, 0.8669, 0.9159], ["O", 0.7997, 0.1386, 0.6437], ["Ga", 0.3559, 0.635, 0.8822], ["O", 0.3335, 0.1711, 0.9608], ["Ga", 0.7941, 0.8205, 0.8264], ["O", 0.0885, 0.8714, 0.7418], ["Hf", 0.0306, 0.5938, 0.8784], ["O", 0.3011, 0.1374, 0.743], ["O", 0.5299, 0.2045, 0.9074], ["Hf", 0.6913, 0.3329, 0.8817], ["Hf", 0.3489, 0.878, 0.8346], ["O", 0.5526, 0.0027, 0.8087], ["O", 0.0698, 0.1858, 0.7058], ["O", 0.3428, 0.7032, 0.9614], ["Ga", 0.9365, 0.0471, 0.7908], ["O", 0.5232, 0.6875, 0.9028], ["O", 0.9868, 0.5305, 0.6428], ["Hf", 0.6628, 0.6757, 0.9323], ["O", 0.2577, 0.782, 0.791], ["O", 0.3479, 0.1674, 0.6434], ["Ga", 0.6215, 0.8594, 0.8805], ["O", 0.121, 0.5063, 0.695], ["Hf", 0.5923, 0.9011, 0.7762], ["Ga", 0.1921, 0.438, 0.726], ["O", 0.8494, 0.5236, 0.856], ["O", 0.9862, 0.3433, 0.7357], ["O", 0.5927, 0.2841, 0.7439], ["O", 0.7036, 0.1196, 0.7035], ["O", 0.3948, 0.0294, 0.8599], ["O", 0.8171, 0.8378, 0.916], ["O", 0.1709, 0.304, 0.6469], ["Ga", 0.535, 0.9023, 0.9406], ["O", 0.5713, 0.3856, 0.8548], ["O", 0.8429, 0.1347, 0.9606], ["O", 0.3591, 0.3385, 0.9074]]}, "definitions": "The barrier for holes is the channel's valence edge less the insulator's, and that for electrons is the insulator's conduction edge less the channel's. By our own rule, the glass's valence edge passes over one filled level for every 20 anions, which in oxides usually puts it 0.2 to 0.7 eV under the highest, and with nitrogen can put it further. Its conduction edge passes over up to as many empty levels that are spread over fewer than ten atoms.", "run_times": ["r²SCAN and HSE06 on the channel's crystal (4 atoms): 11 s on 16 vCPUs (Intel Xeon).", "melt, quench and vibrations of the glass with PET-MAD, 6 runs (108 atoms): 5,828 to 6,264 s each on 4 vCPUs (AMD EPYC).", "r²SCAN relaxation of the glass in the DFT code, 6 runs (108 atoms): 236 to 1,474 s each on 16 vCPUs (AMD EPYC, Intel Xeon).", "levels of the glass in the DFT code, once with HSE06 and twice with dielectric-dependent PBE0, 6 runs (108 atoms): 441 to 980 s each on 16 vCPUs (AMD EPYC, Intel Xeon).", "melt and quench of the insulator on the channel with PET-MAD, 10 runs (293 atoms): 971 to 2,574 s each on 16 vCPUs (AMD EPYC, Intel Xeon).", "r²SCAN relaxation of the stack in the DFT code, 10 runs (383 atoms): 378 to 1,233 s each on 16 vCPUs (AMD EPYC, Intel Xeon)."]}